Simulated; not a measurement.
{"formula": "LiTa3O8", "space_group": "C2/c", "property": "point defect", "of": {"defect": "F on O's site", "site": ["O", "8f", 0.1461, 0.0491, 0.064]}, "method": {"name": "r²SCAN supercell at one k-point, searched from several starting structures in PBEsol, corrected for its size, and set against HSE06's band edges", "program": "VASP 6.6.1, with our DFT code for the band edges and the permittivity, and pydefect 0.10.1 for the correction"}, "notes": ["Only the nearest neighbours are listed, so longer bonds may be left out. In such a compound of Ta, HSE06's gap may be too wide as well as too narrow, and the levels' depths err with it. The edges' error also passes into the formation energies of charged states, and of those with a shallow or localised carrier.", "The remaining notes are on the crystal's structure and ground state.", "In a wide-gap oxide of Ti, V, Nb, Ta, Mo or W, the gap in r²SCAN is typically 0 to 15% below the measured edge of absorption, by our tests."], "caution": "Some of these results are doubtful; see the notes after them.", "structure": {"cell": {"a": 9.429, "b": 11.566, "c": 5.045, "beta": 90.94}, "sites": [["Li", "4e", 0, 0.1572, 0.25], ["Ta", "4e", 0, 0.6692, 0.25], ["Ta", "8f", 0.2406, 0.0868, 0.7463], ["O", "8f", 0.1166, 0.3219, 0.0754], ["O", "8f", 0.1167, 0.1969, 0.6048], ["O", "8f", 0.1325, 0.4365, 0.5817], ["O", "8f", 0.1461, 0.0491, 0.064]], "relaxed_in": "r²SCAN", "starting_structure": "a measured one from the Crystallography Open Database"}, "values": {"host_band_gap_eV": 4.94, "stable_charges": [1, 0], "further_charges_may_be_stable": true, "transition_levels": [{"charges": "+1/0", "above_valence_band_eV": 4.61, "below_conduction_band_eV": 0.33, "kind": "electron localised at the defect"}], "formation_energy_with_fermi_level_at_valence_band_top_eV": {"+1": -3.8, "0": 0.81}, "formation_energy_with_fermi_level_in_mid_gap_eV": -1.33, "growth_for_these_energies": {"favours_the_defect": "most", "chemical_potentials_from_elements_at_0_K_eV": {"F": -4.4, "O": -4.17}, "in_equilibrium_with": ["solid LiF from the Materials Project", "solid Ta₃O₇F from the Materials Project", "solid LiTa₄O₈ (structure by analogy)"]}, "unpaired_electrons": {"+1": 0, "0": 1}, "capture_of_a_carrier": {"charge_before": 0, "captures": "hole", "zero_phonon_line_eV": 4.61, "relaxation_energy_eV": 1.07, "mean_phonon_energy_meV": 72, "huang_rhys_factor": 14.8, "classical_barrier_to_nonradiative_capture_eV": 2.95, "emission_peak_if_radiative_eV": 3.55, "emission_width_at_300_K_eV": 0.69}}, "ground_state": {"method": "r²SCAN", "program": "our DFT code", "energy_above_hull_meV_per_atom": 0, "magnetic_order": "none"}, "notes_on_the_results": {"notes": ["Charges from +1 to −1 were calculated, in a supercell of 96 atoms whose images lie 10.1 Å apart. There, at one mean-value k-point, away from Γ, VASP relaxed twelve defect structures with PBEsol, and then, with r²SCAN, the best at each charge that the defect held. A relaxation stops, often at its first step in the second functional, once it is predicted to gain under 4 meV more in the first or 8 meV in the second, and that gain is counted. One that runs out of steps may have up to 50 meV left. The size correction (after Kumagai and Oba) uses a static permittivity of 24 to 30 by axis. Of three sites it is on the one that is lowest at a charge of +1, by 0.03 and 0.32 eV in PBEsol. Its other charges were started only there, and on another site its levels may differ. Of the four sites that O has, only three were calculated.", "Aligned by the mean electrostatic potential, HSE06's valence-band top lies 0.70 eV below r²SCAN's, and its conduction-band bottom 0.33 eV above r²SCAN's, whose gap is 3.91 eV with the supercell's settings. These values leave out spin–orbit coupling, which narrows the ground state's gap by 0.03 eV. Unless it is said below, a deep level stays put while those edges move, so its depth changes by that edge's shift.", "At the level (+1/0) the electron is localised on a single Ta (one with 1 F and 5 O neighbours). Its energy is taken from the orbital that it fills, in the distorted cell with that orbital empty, since r²SCAN would spread it out, and moves with the conduction-band bottom from r²SCAN to HSE06. It isn't known whether the defect can turn negative, since no starting structure put a second electron into the first one's distortion.", "At a charge of +1, it has 2 Ta at 2.08 to 2.21 Å and 1 Li at 2.19 Å, where O had 2 Ta at 1.90 to 2.02 Å and 1 Li at 2.09 Å. At a charge of 0 the defect has the localised electron. 51% of its orbital is on one Ta, with 18% on another Ta nearby. The first Ta's 5 bonds to O, of 1.86 to 2.22 Å, lengthen by between 0.00 and 0.09 Å, and its bond to F, of 2.08 Å, lengthens by 0.03 Å.", "At a charge of 0 the defect can capture a hole from the valence-band top, which frees 4.61 eV. The atoms then move, by 3.2 amu^½ Å in mass-weighted distance, and give 1.07 eV to phonons, so the emission peaks at 3.55 eV. Of that relaxation, 0.31 eV is the correction for the cell's size, mostly for the ions' polarisation beyond it. The motion and its forces are only those within the cell. By the forces that set off that motion, the phonons' mean energy is 72 meV, and so the Huang–Rhys factor is 15. That makes the band 0.65 eV wide at half its height in the cold, and 0.69 eV at 300 K. The two states' parabolas cross 2.9 eV up, which is the classical barrier to capture without light. Any error in HSE06's gap passes into these energies. Stiff modes rule the phonons' mean energy, so the Huang–Rhys factor is a lower bound. The hole is taken from its band's edge, though by this method it first traps itself in this crystal, by 0.77 eV, which would lower the zero-phonon line by as much. In our tests in GaN, this method's emission peaks were 0.15 to 0.9 eV too low.", "At a charge of −1 the extra electrons spread widely from each of the search's usual starting structures that settled in PBEsol, whose conduction band lies too low. So four distorted starting structures were relaxed again at a k-point where that band lies 0.20 eV higher. None gave a settled structure with those electrons localised in the gap. A DX centre isn't ruled out.", "F₂ and O₂ are taken as no richer than at 1000 K and 1 bar, and all else is at 0 K. With the Fermi level less than 3.80 eV above the valence-band top its energy is below zero, so it would form until it had pushed the Fermi level back.", "The remaining notes are on the crystal's structure and ground state.", "The crystal's relaxation moved far from the starting structure."], "on_the_method": {"known_error": "Twenty donors' levels were 0.15 eV from measured ones on average, but the seven deeper than 0.1 eV were 0.4 off and the worst 1.4; formation energies were 0.5 eV off for Schottky and Frenkel pairs, nearly all in halides, and a like calculation of neutral oxygen vacancies was 0.8 eV off."}}, "run_times": {"this_property": ["Our DFT code, r²SCAN single point (24 atoms, 36 k-points): 11 s on 4 vCPUs (AMD EPYC).", "Our DFT code, HSE06 single point with band energies (24 atoms, 24 k-points, bands at 3 k-points): 90 s on 16 vCPUs (AMD EPYC).", "Our DFT code, r²SCAN single point with band energies (24 atoms, 90 k-points, bands at 4 k-points): 9 s on 16 vCPUs (AMD EPYC).", "Our DFT code, r²SCAN DFPT Γ-point phonons, permittivity and Born charges with their ground state (24 atoms, 36 k-points, further k-points of its own for the field's response): 46 s on 16 vCPUs (AMD EPYC).", "pydefect, finite-size charge corrections, 15 runs: 2 to 4 s each on 4 vCPUs (Intel Xeon), summing to 33 s.", "Its runs, timed or not, include those on the perfect crystal, and any on an element, but not those behind its hull of competing phases."]}}